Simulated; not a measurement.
{"formula": "Ba2Ni2Ge", "space_group": "R-3m", "property": "Bader charges", "method": {"name": "r²SCAN+rVV10, with Bader's analysis of an all-electron density by linearised augmented plane waves (LAPW), on the structure that was relaxed by PAW", "program": "The DFT code, after a first analysis in the DFT code", "known_error": "LAPW is used since a first analysis by PAW showed a very flat density between the atoms. There a small change of the density can create, remove or multiply the electrons outside the atoms, and the DFT code warns that even a small error or strain can change an atom's charge by over 1 e. We give no figure for LAPW's own error, and these values are for one functional, one volume and one k-mesh, and for its default basis. A larger basis can still change or remove a faint maximum."}, "notes": ["A Bader charge is not an oxidation state: in a salt it's usually smaller, and in an alloy it also counts how the atoms share the space.", "Our own script averages the atoms' charges, and gives any maximum of the density on a bond between two like atoms of a non-metal or metalloid to those atoms.", "Electrons between the atoms, as in an electride, count as an atom's unless the density has a maximum there.", "The remaining notes are on the crystal's structure and ground state.", "r²SCAN+rVV10 can give a metal moments that are too large, or that the real one lacks, and can choose the wrong order."], "caution": "The crystal's structure or ground state is in some doubt; see the notes after the results.", "values": {"mean_charges_e": {"Ba": 0.75, "Ni": -0.45, "Ge": -0.45}, "mean_basin_volumes_Å3": {"Ba": 40.0, "Ni": 16.2, "Ge": 20.3}, "electrons_outside_the_atoms_per_formula_unit": 0.13}, "structure": {"cell": {"a": 4.138, "c": 27.609}, "sites": [["Ba", "6c", 0, 0, 0.4277], ["Ni", "6c", 0, 0, 0.3185], ["Ge", "3a", 0, 0, 0]], "relaxed_in": "r²SCAN+rVV10", "starting_structure": "a calculated one from the Alexandria database"}, "ground_state": {"method": "r²SCAN+rVV10", "program": "dft", "energy_above_hull_meV_per_atom": 95, "magnetic_order": "ferromagnetic", "kind_of_order_is_decided_in_this_method": false}, "notes_on_the_results": {"notes": ["The density has maxima away from the nuclei, whose 0.13 electrons per formula unit belong to no atom.", "Those maxima are faint: on the way to a nearby nucleus the density falls by at most 0.28%. The charges of a formula unit's atoms add up to the electrons outside the atoms, and so depend on them too.", "No other run in this record confirms LAPW's figures.", "The LAPW run was spin-polarised, and its cell of 5 atoms ended with an absolute magnetisation of 1.10 μB, for the first analysis's 1.10. Its warning lost_moment compares with the moments that it began with.", "The basins leave out 3% of the cell, where the density is under 0.001 electrons per bohr³ or belongs to no atom.", "The remaining notes are on the crystal's structure and ground state.", "The magnetic order is undecided, since a rougher run with opposed spins, which are slight within the atomic spheres, ended near or below parallel spins and wasn't followed up."]}, "run_times": {"this_property": ["r²SCAN+rVV10 single point with Bader charges, 2 runs (5 atoms, 722 k-points, spin-polarised): 1.8 min each on 4 vCPUs (AMD EPYC).", "r²SCAN+rVV10 all-electron LAPW single point with Bader charges (5 atoms, 722 k-points, spin-polarised): 9.6 min on 4 vCPUs (Intel Xeon).", "Together these used 52 vCPU-minutes."]}}